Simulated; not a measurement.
{"formula": "IrSi3", "space_group": "P6_3mc", "property": "sound speeds, the Debye temperature, and rough estimates of the thermal conductivity", "method": {"name": "Christoffel's equation for sound, starting from the crystal as relaxed in optB88-vdW", "program": "VASP 6.6.1", "in_general": "The elastic constants, from strained cells in the ground state's own method, give the speeds and the Debye temperature. Cahill's model gives the conductivity of a glass, and Slack's formula a rough one for the crystal, with no scattering calculated and the anharmonicity guessed from Poisson's ratio. In our test on 51 measured crystals, with r²SCAN's elastic constants, Slack's was typically off by a factor of 2.6, either way. The ground state's own program gives the stresses. Our own scripts fit the elastic constants to them, and apply the published formulas."}, "caution": "Some of these results are doubtful; see the notes after them.", "structure": {"cell": {"a": 4.799, "c": 6.47}, "sites": [["Ir", "2b", "1/3", "2/3", 0], ["Si", "6c", 0.1668, 0.8332, 0.3216]], "relaxed_in": "optB88-vdW", "starting_structure": "a calculated one from the Materials Project"}, "values": {"longitudinal_sound_speed_of_a_polycrystal_in_km/s": null, "shear_sound_speed_of_a_polycrystal_in_km/s": null, "Debye_mean_of_the_sound_speeds_in_km/s": null, "highest_sound_speed_in_any_direction_in_km/s": null, "lowest_sound_speed_in_any_direction_in_km/s": null, "acoustic_impedance_of_a_polycrystal_in_MRayl": null, "Debye_temperature_from_the_elastic_constants_in_K": null, "least_lattice_thermal_conductivity_at_300_K_by_Cahill's_model_in_W/(m_K)": null, "lattice_thermal_conductivity_at_300_K_by_Slack's_formula_in_W/(m_K)": null}, "notes_on_the_results": {"notes": ["Sound, from the elastic constants by VASP's optB88-vdW: there are no speeds to give.", "Stiffness: a strain of about 2% moves atoms by up to 0.40 Å, too far for the stresses to be taken as linear in it, so there are no reliable elastic constants. The crystal is very soft along that motion, or unstable. Atoms of the site Si move furthest, one of them roughly along [1−1−1], under the strain ε₁ = −0.5%, ε₂ = −1.5%, ε₄ = −1.5%, ε₅ = +2.6%, ε₆ = −1.7% (x along a and y in the plane of a and b).", "A linear fit to the stresses all the same gives, in GPa, C₁₁ = −5.8, C₁₂ = 337, C₁₃ = 60.8, C₃₃ = 166, C₄₄ = 9.0 (atoms relaxed under strains of about 2%, x along a and y in the plane of a and b). By those the crystal would be mechanically unstable. These numbers may be far off, and don't count as results."]}, "run_times": {"this_calculation": ["The learned potential PET-OMat, finite-difference Hessian to precondition DFT's relaxation, 4 runs (8 atoms): 9 to 12 s each on 4 vCPUs (Intel Xeon), summing to 41 s.", "VASP, optB88-vdW relaxation in a fixed cell for the elastic constants, 4 runs (8 atoms, 2,156 k-points): from 3.5 min (3 steps) to 42 min (13 steps) on 16 vCPUs, summing to 90 min.", "Together these used 24 vCPU-hours."]}}